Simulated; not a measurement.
{"formula": "Pd5GaP", "space_group": "P4/mmm", "property": "plasma frequency and Fermi velocity", "method": {"name": "r²SCAN", "program": "The DFT code and BoltzTraP2 26.3.1", "known_error": "In our tests on 28 metals, its plasma frequencies missed the measured ones by 13% in the median and were mostly too high, most of all in the magnets Fe and FeSn, at 1.7 and 2.6 times the measured."}, "notes": ["BoltzTraP2 interpolated the bands from 192 irreducible k-points. The sums over the Fermi surface are at 300 K, without spin–orbit coupling. The plasma frequency is Drude's, unscreened. All electrons are taken to have one mean free path λ, which isn't calculated. Correlations that make electrons heavier are left out."], "values": {"plasma_frequency_eV": 3.14, "rms_fermi_velocity_1e5_m_per_s": 7.05, "resistivity_times_mean_free_path_1e-16_ohm_m2": 37.0, "lowest_plasma_frequency_eV": 2.96, "highest_plasma_frequency_eV": 3.47, "resistivity_times_mean_free_path_along_best_axis_1e-16_ohm_m2": 29.0, "resistivity_times_mean_free_path_along_worst_axis_1e-16_ohm_m2": 42.9}, "structure": {"cell": {"a": 3.897, "c": 6.802}, "sites": [["Pd", "1a", 0, 0, 0], ["Pd", "4i", 0, 0.5, 0.2911], ["Ga", "1c", 0.5, 0.5, 0], ["P", "1b", 0, 0, 0.5]], "relaxed_in": "r²SCAN", "starting_structure": "a calculated one from the Materials Project"}, "ground_state": {"method": "r²SCAN", "program": "dft", "energy_above_hull_meV_per_atom": 0, "magnetic_order": "none"}, "notes_on_the_results": {"notes": ["The plasma frequency is 2.96 eV in the ab plane and 3.47 along c, with a root mean square of 3.14.", "The resistivity times λ is 42.9 × 10⁻¹⁶ Ω m² in the ab plane and 29.0 along c, with a harmonic mean of 37.0."]}, "run_times": {"this_property": ["r²SCAN single point with band energies, 2 runs (7 atoms, 392 k-points): 8 s (bands at 84 k-points) and 12 s (bands at 192 k-points) on 4 vCPUs (AMD EPYC).", "r²SCAN single point with band energies (7 atoms, 392 k-points, bands at 320 k-points): 13 s on 16 vCPUs (Intel Xeon).", "BoltzTraP2, band interpolation and Boltzmann transport, 2 runs (7 atoms, 6 bands): 6 s (84 irreducible k-points) and 7 s (192 irreducible k-points) on 4 vCPUs (AMD EPYC).", "Together these used 5.7 vCPU-minutes."]}}